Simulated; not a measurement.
{"material": "monolayer α-In₂Se₃ (tetrahedral In down) on TiSe₂", "family": "contacts to monolayer semiconductors", "design": {"channel": "tetra-down-In2Se3", "contact": "TiSe2", "face": null}, "system": "monolayer α-In₂Se₃ (tetrahedral In down) on TiSe₂", "channel": "α-In₂Se₃ (tetrahedral In down)", "contact": "TiSe₂", "contact_structure": "1T", "contact_face": "(0001)", "method": "One unstrained sheet on a slab of the contact, relaxed in r²SCAN+rVV10 by our DFT code, with 0.1 eV of Gaussian smearing, from a structure that the learned potential PET-MAD had chosen and relaxed. The free sheet's HSE06 band edges, with spin–orbit shifts from r²SCAN in VASP, are placed by the electrostatic potential at the sheet's innermost atoms. The values are the cells' weighted mean.", "check_against_measurements": {"summary": "Against published spectra of 18 monolayers on clean conductors (such as those of Bruix et al.), hole barriers were 0.20 eV off (root mean square, and 0.64 at worst), and the change from one channel to another 0.13 eV off, while three monolayer transistors' electron barriers (Xing et al. and Liu et al.) were 0.16 to 0.63 eV under the calculated ones. The change from one contact to another is much less sure: in those spectra it was 0.23 eV off, no better than predicting no change (0.20), and in devices, mostly of thicker flakes that were calculated as one sheet, it was 0.34 eV off against 0.42, a gain that rests on one laboratory's series, with only 5 of 14 large calculated changes measured at half their size or more. One more measured contact gave no result, as its relaxation didn't settle. A later comparison, with one spectrum each of MoSSe, WSSe, PtTe₂, phosphorene, arsenene and PbI₂ (such as that of Sakano et al.), was worse: their hole barriers were 0.38 eV off (0.73 for phosphorene), and a change of channel 0.41 eV, against 0.73 for predicting none. Beyond those, only the dichalcogenides of Mo and W, PtSe₂, InSe and GaSe were compared. The other properties, the metallic compounds and most of the other contacts weren't.", "properties": {"electron barrier": {"bar": "missed, with an error of 0.23 eV in a change of contact in spectra, against 0.20 for predicting no change, though it met the bar in devices and, over all the spectra, for a change of channel", "least_change_taken_as_resolved": "0.45 eV"}, "hole barrier": {"bar": "missed, with an error of 0.23 eV in a change of contact in spectra, against 0.20 for predicting no change, though it met the bar in devices and, over all the spectra, for a change of channel", "least_change_taken_as_resolved": "0.45 eV"}}, "failed": {"a barrier's change between two contacts, against spectra": "an error in a change of 0.23 eV, against a bar of 0.40 and 0.20 for predicting no change, though it beat that against devices"}}, "limits": "This is an ideal, clean and static contact to an undoped sheet, unlike a metal that is evaporated straight onto one. The free sheet's edges are moved rigidly, which leaves out the contact's screening of the gap and the mixing of their states. Barriers read from transistors can be far lower. Only pure Fe, Co and Ni have spin, and no charge density wave is looked for, though a contact's free top layer can relax into one. The sheet can shift one thin slab's work function by up to about 0.3 eV.", "notes": ["its edges are moved with the potential at its middle, so once carriers enter a band that lies on one side, the barriers can be off by about 0.3 eV"], "definitions": "The electron barrier is the sheet's conduction edge less the Fermi level, and the hole barrier the Fermi level less its valence edge. The spacing is between the two facing planes of atoms. The work of separation parts the two without letting either relax.", "free_sheet": {"structure": "α", "lattice_A": [4.028, 4.028], "ionisation_energy_eV": 5.498, "electron_affinity_eV": 3.96}, "values": {"electron_barrier_eV": 1.283, "hole_barrier_eV": 0.255, "work_function_of_slab_underside_eV": 5.528, "vacuum_level_change_on_adding_sheet_eV": 1.082, "rigid_work_of_separation_J_per_m2": 0.234, "spacing_between_outer_planes_A": 3.408}, "cells": [{"contact_thickness": "2 layers", "contact_strains": [0.0022, 0.0022], "area_A2": 98.35, "weight": 1, "values": {"electron_barrier_eV": 1.283, "hole_barrier_eV": 0.255, "work_function_of_slab_underside_eV": 5.528, "vacuum_level_change_on_adding_sheet_eV": 1.082, "rigid_work_of_separation_J_per_m2": 0.234, "spacing_between_outer_planes_A": 3.408}, "largest_force_eV_per_A": 0.01, "structure_from_learned_potential": {"cell_A": [[-2.014, 10.465, 0.0], [-8.056, -6.976, 0.0], [0.0, 0.0, 33.26]], "symbols": ["Se", "In", "Se", "In", "Se", "Se", "In", "Se", "In", "Se", "Se", "In", "Se", "In", "Se", "Se", "In", "Se", "In", "Se", "Se", "In", "Se", "In", "Se", "Se", "In", "Se", "In", "Se", "Se", "In", "Se", "In", "Se", "Se", "Se", "Se", "Se", "Se", "Se", "Se", "Se", "Se", "Ti", "Ti", "Ti", "Ti", "Ti", "Ti", "Ti", "Ti", "Ti", "Se", "Se", "Se", "Se", "Se", "Se", "Se", "Se", "Se", "Se", "Se", "Se", "Se", "Se", "Se", "Se", "Se", "Se", "Ti", "Ti", "Ti", "Ti", "Ti", "Ti", "Ti", "Ti", "Ti", "Se", "Se", "Se", "Se", "Se", "Se", "Se", "Se", "Se"], "positions_A": [[-12.134, 1.774, 19.542], [-12.141, 4.101, 20.749], [-12.138, 4.098, 23.263], [-10.126, 2.924, 24.94], [-12.139, 1.762, 26.254], [-14.171, 5.259, 19.539], [-14.157, 7.582, 20.758], [-14.151, 7.583, 23.27], [-12.139, 6.411, 24.95], [-14.154, 5.248, 26.255], [-10.129, 5.255, 19.505], [-10.141, 7.564, 20.757], [-10.131, 7.577, 23.27], [-8.112, 6.409, 24.942], [-10.122, 5.246, 26.255], [-12.143, 8.735, 19.519], [-12.138, 11.059, 20.751], [-12.138, 11.064, 23.265], [-10.128, 9.901, 24.947], [-12.14, 8.737, 26.26], [-6.089, 5.247, 19.515], [-6.09, 7.565, 20.756], [-6.093, 7.575, 23.268], [-4.086, 6.41, 24.949], [-6.101, 5.244, 26.255], [-8.115, 8.722, 19.558], [-8.129, 11.064, 20.753], [-8.116, 11.069, 23.266], [-6.098, 9.9, 24.945], [-8.112, 8.736, 26.253], [-10.137, 12.22, 19.508], [-10.131, 14.55, 20.73], [-10.125, 14.556, 23.247], [-8.114, 13.387, 24.941], [-10.127, 12.228, 26.254], [-1.34, 6.987, 16.146], [-4.031, 4.655, 16.15], [-0.67, 3.501, 16.146], [-6.702, 2.335, 16.144], [-3.349, 1.155, 16.119], [-0.004, -0.0, 16.153], [-6.037, -1.142, 16.103], [-4.716, 8.14, 16.115], [-7.396, 5.832, 16.14], [-2.016, 5.029, 14.624], [-4.688, 2.701, 14.618], [-1.334, 1.538, 14.621], [-7.387, 0.386, 14.607], [-4.026, -0.789, 14.578], [-2.689, 8.508, 14.622], [-6.721, -3.105, 14.607], [-5.376, 6.18, 14.615], [-8.056, 3.865, 14.635], [-8.066, -1.54, 13.094], [-2.68, 3.109, 13.101], [-7.383, -5.037, 13.1], [-5.373, 0.791, 13.085], [-2.001, -0.381, 13.089], [-8.732, 1.952, 13.1], [-4.704, -2.718, 13.083], [-3.358, 6.59, 13.1], [-6.047, 4.263, 13.101], [-1.343, 6.976, 10.041], [-4.028, 4.651, 10.041], [-0.671, 3.488, 10.041], [-6.713, 2.326, 10.041], [-3.356, 1.163, 10.041], [0.0, 0.0, 10.041], [-6.042, -1.163, 10.041], [-4.699, 8.139, 10.041], [-7.384, 5.814, 10.041], [-2.014, 5.038, 8.519], [-4.699, 2.713, 8.519], [-1.343, 1.55, 8.519], [-7.384, 0.388, 8.519], [-4.028, -0.775, 8.519], [-2.685, 8.527, 8.519], [-6.713, -3.101, 8.519], [-5.37, 6.201, 8.519], [-8.056, 3.876, 8.519], [-8.056, -1.55, 7.0], [-2.685, 3.101, 7.0], [-7.384, -5.038, 7.0], [-5.37, 0.775, 7.0], [-2.014, -0.388, 7.0], [-8.727, 1.938, 7.0], [-4.699, -2.713, 7.0], [-3.356, 6.589, 7.0], [-6.042, 4.263, 7.0]]}, "structure_after_dft": {"cell_A": [[-2.014, 10.465, 0.0], [-8.056, -6.976, 0.0], [0.0, 0.0, 33.26]], "symbols": ["Se", "In", "Se", "In", "Se", "Se", "In", "Se", "In", "Se", "Se", "In", "Se", "In", "Se", "Se", "In", "Se", "In", "Se", "Se", "In", "Se", "In", "Se", "Se", "In", "Se", "In", "Se", "Se", "In", "Se", "In", "Se", "Se", "Se", "Se", "Se", "Se", "Se", "Se", "Se", "Se", "Ti", "Ti", "Ti", "Ti", "Ti", "Ti", "Ti", "Ti", "Ti", "Se", "Se", "Se", "Se", "Se", "Se", "Se", "Se", "Se", "Se", "Se", "Se", "Se", "Se", "Se", "Se", "Se", "Se", "Ti", "Ti", "Ti", "Ti", "Ti", "Ti", "Ti", "Ti", "Ti", "Se", "Se", "Se", "Se", "Se", "Se", "Se", "Se", "Se"], "positions_A": [[-12.134, 1.772, 19.546], [-12.139, 4.1, 20.771], [-12.142, 4.094, 23.281], [-10.126, 2.926, 24.948], [-12.136, 1.766, 26.274], [-14.166, 5.259, 19.544], [-14.153, 7.584, 20.778], [-14.151, 7.579, 23.288], [-12.139, 6.414, 24.97], [-14.157, 5.251, 26.276], [-10.128, 5.256, 19.513], [-10.137, 7.567, 20.775], [-10.132, 7.575, 23.285], [-8.113, 6.412, 24.954], [-10.121, 5.246, 26.272], [-12.142, 8.736, 19.523], [-12.135, 11.059, 20.77], [-12.141, 11.06, 23.28], [-10.128, 9.904, 24.965], [-12.139, 8.74, 26.283], [-6.087, 5.25, 19.522], [-6.09, 7.569, 20.776], [-6.094, 7.574, 23.286], [-4.086, 6.412, 24.97], [-6.104, 5.247, 26.274], [-8.113, 8.727, 19.559], [-8.124, 11.067, 20.772], [-8.116, 11.064, 23.282], [-6.098, 9.902, 24.965], [-8.113, 8.737, 26.273], [-10.135, 12.22, 19.514], [-10.127, 14.552, 20.748], [-10.126, 14.553, 23.261], [-8.113, 13.389, 24.954], [-10.128, 12.233, 26.27], [-1.341, 6.98, 16.136], [-4.031, 4.649, 16.137], [-0.67, 3.494, 16.135], [-6.702, 2.327, 16.132], [-3.35, 1.15, 16.108], [-0.003, -0.008, 16.141], [-6.037, -1.152, 16.094], [-4.713, 8.134, 16.105], [-7.394, 5.823, 16.129], [-2.015, 5.042, 14.609], [-4.692, 2.713, 14.602], [-1.337, 1.551, 14.607], [-7.384, 0.396, 14.598], [-4.026, -0.778, 14.574], [-2.687, 8.523, 14.606], [-6.719, -3.095, 14.596], [-5.376, 6.194, 14.6], [-8.057, 3.876, 14.62], [-8.063, -1.546, 13.085], [-2.679, 3.104, 13.09], [-7.382, -5.042, 13.089], [-5.373, 0.785, 13.074], [-2.002, -0.386, 13.078], [-8.729, 1.945, 13.089], [-4.703, -2.722, 13.073], [-3.356, 6.585, 13.089], [-6.046, 4.259, 13.089], [-1.343, 6.976, 10.031], [-4.028, 4.651, 10.031], [-0.671, 3.488, 10.031], [-6.713, 2.326, 10.031], [-3.356, 1.163, 10.031], [0.0, 0.0, 10.031], [-6.042, -1.163, 10.031], [-4.699, 8.139, 10.031], [-7.384, 5.814, 10.031], [-2.014, 5.038, 8.515], [-4.699, 2.713, 8.515], [-1.343, 1.55, 8.515], [-7.384, 0.388, 8.515], [-4.028, -0.775, 8.515], [-2.685, 8.527, 8.515], [-6.713, -3.101, 8.515], [-5.37, 6.201, 8.515], [-8.056, 3.876, 8.515], [-8.056, -1.55, 6.99], [-2.685, 3.101, 6.99], [-7.384, -5.038, 6.99], [-5.37, 0.775, 6.99], [-2.014, -0.388, 6.99], [-8.727, 1.938, 6.99], [-4.699, -2.713, 6.99], [-3.356, 6.589, 6.99], [-6.042, 4.263, 6.99]]}}], "notes_on_the_results": {"notes": ["the sheet is polar, so its ionisation energy and affinity are those of the side that faces the contact; on the free sheet's far side the vacuum level differs from that side's by +1.36 eV, in r²SCAN"]}, "run_times": ["starting structure from the learned potential PET-MAD (89 atoms): 31 s on 16 vCPUs (AMD EPYC).", "r²SCAN+rVV10 relaxation in our DFT code (89 atoms): 1,317 s on 16 vCPUs (AMD EPYC).", "r²SCAN+rVV10 single point in our DFT code (89 atoms): 118 s on 60 vCPUs (AMD EPYC).", "r²SCAN+rVV10 single points on the whole and its two parts in our DFT code (89 atoms): 228 s on 16 vCPUs (AMD EPYC)."]}